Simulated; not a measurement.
{"formula": "Bi6TaO12", "space_group": "R-3", "property": "orbital make-up of the electronic states", "method": {"name": "r²SCAN, with Löwdin's projections of the states", "program": "our DFT code", "known_error": "In our tests on 61 crystals, our DFT code and VASP agreed within 0.05 eV on a centre and 1 point on a share nine times in ten, but another choice of orbitals often changes a share by 10 to 60% of itself, and typically moves a centre by 0.1 eV, or by 0.3 for an early metal's d and 0.7 for a metal's p."}, "notes": ["Our DFT code projects the states on free atoms' orbitals, made orthogonal by Löwdin's method, and our own script averages over energy, so counts and shares are approximate.", "A shell's centre is the mean energy of the middle 80% of its filled states, over all its element's atoms, and its marks are the means around their 10% and 90% points. Its count includes its share of the bonds, so a formally empty shell has one too.", "What a shell has below the lowest energy that is counted, as in the 2s bands of N, O and F, is left out, so its count can be short.", "Energies are from the Fermi level, and states are counted down to −12 eV, or −17 for Bi 6s. A shell may have gaps between its marks, so its centre is a mean and needn't be a level. Weight in a distant band can pull a mark far out, and the centre too.", "Densities of states are of both spins, and are converged to about 5%, except beside narrow peaks and in dips. Those at the Fermi level are averaged over about 0.1 eV, so beside a steep edge they take in its tail.", "The rest of the states lies in shells that aren't named, such as most elements' outer s, or in no orbital, as between the atoms. Most metals' empty p shells aren't projected on, so their neighbours' counts and shares take in part of that weight.", "These states are calculated without spin–orbit coupling, which would split Bi 6p and Ta 5d."], "values": {"filled_shells": {"Bi 6s": {"electrons_per_atom": 1.7, "centre_eV": -7.97, "lower_mark_eV": -9.9, "upper_mark_eV": -0.6}, "Bi 6p": {"electrons_per_atom": 1.3, "centre_eV": -3.57, "lower_mark_eV": -4.9, "upper_mark_eV": -1.1}, "Ta 5d": {"electrons_per_atom": 2.3, "centre_eV": -3.71, "lower_mark_eV": -5.4, "upper_mark_eV": -1.4}, "O 2p": {"electrons_per_atom": 5.0, "centre_eV": -2.44, "lower_mark_eV": -5.3, "upper_mark_eV": -0.7}}, "states_at_the_fermi_level_per_eV_per_atom": 0.49, "mean_states_per_eV_per_atom_in_ranges_from_the_fermi_level": {"−1.5 to 0 eV": 0.8, "−0.3 to 0 eV": 0.69, "0 to 0.3 eV": 0.19, "0 to 1.5 eV": 0.037}, "shares_at_the_fermi_level_percent": {"O 2p": 73, "Bi 6s": 18, "Bi 6p": 7, "Ta 5d": 1, "the rest": 2}, "states_at_the_fermi_level_per_eV_per_atom_of_its_element": {"Bi 6s": 0.27, "Bi 6p": 0.11, "Ta 5d": 0.062, "O 2p": 0.56}}, "structure": {"cell": {"a": 10.335, "c": 9.455}, "sites": [["Bi", "18f", 0.0464, 0.2412, 0.6627], ["Ta", "3a", 0, 0, 0], ["O", "18f", 0.0415, 0.1767, 0.8825], ["O", "18f", 0.0389, 0.2018, 0.3845]], "relaxed_in": "r²SCAN", "starting_structure": "a calculated one from the Alexandria database"}, "ground_state": {"method": "r²SCAN", "program": "our DFT code", "energy_above_hull_meV_per_atom": 48, "magnetic_order": "none"}, "notes_on_the_results": {"notes": ["Within 1.5 eV of the Fermi level the density of states, per eV and atom and averaged over about 0.1 eV, is highest (1.37) at −1.25 eV. It stays above half of that from −2.78 to −0.93 eV. Within 1.5 eV of the Fermi level it is lowest (0.000) at the upper end of that range.", "The remaining notes are on the crystal's structure and ground state.", "The ground state's Fermi level lies about 0.2 eV below a gap of about 3.3 eV, with 1 hole between them for every 19 atoms."]}, "run_times": {"this_property": ["Our DFT code, r²SCAN single point with density of states (19 atoms, 6×6×6 k-mesh, 10×10×10 k-mesh for the density of states): 22 s on 16 vCPUs (AMD EPYC)."]}}